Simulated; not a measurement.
{"title": "Selective deposition: the packing of a layer of EtOH [ethanol] on bare cubic TaN(100), distorted", "series": [{"series": "Selective deposition: a layer of EtOH [ethanol] on each surface", "what_changes": "the surface"}, {"series": "Selective deposition: a layer of each inhibitor on bare cubic TaN(100), distorted", "what_changes": "the inhibitor"}], "layer": "a layer of C₂H₅O from EtOH, held by O–Ta bonds", "equation": "EtOH → C₂H₅O* + ½ H₂", "notation": "A star marks what is bound to the surface.", "method": {"slab": "The slab was cut from the bulk crystal, with 3 atomic layers. The lowest is held at the bulk's places. The best arrangements from annealing with the learned potential PET-MAD-S were at most 0.01 eV lower in DFT. For this record DFT relaxed all but the 32 held atoms of the slab's 96 (Ta₄₈N₄₈), in a periodic cell of 12.41 by 12.41 Å at 90° (1.54 nm²) that is 22.5 Å high.", "dft": "Plane-wave PAW DFT, with a cutoff of 540 eV (around which the plane waves fade out), a 3×3 mesh of k-points centred on Γ, Gaussian smearing of 0.2 eV and a dipole correction. Each gas is one molecule in a box, at the same cutoff. Structures were converged on r²SCAN+rVV10's own forces, nearly always to 0.04 eV/Å, and to 0.1 unless a doubt says otherwise, by our optimiser, in which a learned potential only chooses the next point. Each energy is then a single point with a search for lower electronic states, magnetic ones included. The values in optB88-vdW, rev-vdW-DF2 and RPBE are such single points on r²SCAN+rVV10's structures, and not those methods' own minima or saddles. RPBE has no dispersion term, so can put a state that dispersion binds, as it does a large adsorbed molecule, far too high.", "form": "Its form is the product of a first reaction on the clean face: scission of its O–H bond on the face's metal atoms. Our rule on r²SCAN+rVV10's rates picked it as the likeliest to last, of the forms that were calculated. The hydrogen that it leaves on the face is taken to go as H₂, with no barrier calculated. The fragment may well go on to lose more, which this layer leaves out.", "search": "Molecules were added one at a time, from 1269 starts in all, which the potential PET-MAD (PET-MAD-S 1.6, learned from r²SCAN without spin), with D3(BJ) added, relaxed and ranked. The molecules could change their sites, and evenly spaced starts were tried too. That potential would flatten this face, so its forces on the face's atoms were shifted to vanish at DFT's structure. The best were also annealed from 450 K with a second learned potential. At each listed coverage DFT took a few steps from the best few of each search, and relaxed the lowest. A lower packing may exist.", "lower_forms": "In r²SCAN+rVV10, the search for a precursor's reactions on this layer found the cell with 11 molecules 0.13 eV lower and the layer with a hole 0.13 eV lower. DFT relaxed each such form, in which molecules or protons have moved. The energies below are the lowest forms', but the structures, their other properties and the run times are the first search's. RPBE wasn't run on all those forms, so some energies lack it."}, "known_errors": ["This method's transition states missed our check against measurements: r²SCAN+rVV10 put 18 of 19, mostly of small molecules on silicon and metals, lower against the gas than experiments do, and was off by 0.38 eV on average (76% of their mean size, or 3.7 decades in a rate at 250 °C), and rev-vdW-DF2 by 0.30 eV (59%). A second check judged r²SCAN+rVV10's mean errors by pass marks that we fixed beforehand. Its measurements are mostly of small molecules, and its desorptions mostly of weakly bound ones, near 200 K. The 55 free-energy barriers to desorption from metals were 22% off, mostly too high, which passes, but is no better than guessing one value for all (rev-vdW-DF2 was 30% off, mostly too low, and misses). Without Au and Ag r²SCAN+rVV10's error is 32%, which would miss. The 31 on bare oxides and graphite were 18% off, which passes (rev-vdW-DF2 was 29% off, and misses). The 20 prefactors of desorption were 1.5 decades off, mostly too high, which only just passes, but is no better than guessing one value for all. The 16 free-energy barriers to a first reaction on metals were 26% off, mostly too low, which misses (rev-vdW-DF2 was 26% off, mostly too low, and misses). The 14 free-energy barriers to a layer's decomposition on metals were 51% off, mostly too high, which misses, and is no better than guessing one value for all (rev-vdW-DF2 was 50% off, and misses). The worst was four times too high, in a perfect layer that left its fragments no free site, and 3 more layers gave no value. The 10 chances that a precursor reacts at a collision were 4.2 decades off, too high in 8, which misses, and is no better than guessing one value for all (rev-vdW-DF2 was 4.0 decades off, too high in 8, and misses). About half of those references are our estimates from the dose that saturates a face, whereas the calculation is for its best site. The 12 chances that H₂ or CH₄ reacts at a collision with a metal were 1.6 decades off, too high in 12, which passes (rev-vdW-DF2 was 1.0 decades off, too high in 10, and passes). The 43 full layers' densities were 27% off, which misses. On metals the outcome was right for 42 of 43 molecules that react on heating, and 18 of 27 that leave whole, which misses. Another 5 of its slowest cases hadn't ended. No rate was checked for a precursor of Mo, Ru or Hf, on a native oxide, or for any precursor on a layer.", "Of 30 random early layers that were searched again, twice as hard and from another seed, 28 (nine on conductors) were compared in r²SCAN+rVV10, as the other two had since been given another form. The full layer's count changed in 10 (36%), by one molecule in seven and by two in three, so its density is rough. At the same coverage the mean energy of adding moved by 0.05 eV on average (4% of its mean size), either way. The first molecule's moved by over 0.1 eV in five, and by 0.69 eV (32%) at most.", "Real cubic TaN has vacancies. This perfect, thin slab distorts, which lifts one top N in four and lowers the energy by about 0.17 eV for each top Ta. That pattern is this cell's, not a measured one, and an adsorbate can change it.", "Every molecule takes one form, that of the first on the clean face, and counts only if it lies about as close to the face as that. Later reactions, such as further bonds to the face or cross-links, are left out, as are the barriers to adding each molecule. The cell holds a whole number of molecules, so the density comes in steps of 0.65 per nm². A real layer has disorder and gaps that so small a cell can't show.", "Energies are electronic ones, extrapolated to no smearing, with no zero-point, thermal or entropy terms and no spin–orbit coupling. They hold for this slab and coverage, and the slab's size wasn't varied for this case.", "These are calculated steps on ideal slabs, and no forecast of whether or where a film grows, even where the methods agree. A rule that we built on such steps called 22 of 50 published cases of selective deposition rightly (44%), where always saying “no selectivity” gets 25.", "The TaN(100) slab isn't in its lowest form. The values here count from the slab as it was prepared, unless they say otherwise. We didn't test whether a state has taken a lower form.", "Our TaN(100) has only three planes, which may be too few. "], "doubts": ["Some of these results are doubtful; see the notes after them."], "coverages": {"about": "An energy of adding is the equation's, for each molecule that was added since the row before, and is negative where that is favourable. Heights are those of each molecule's top atom above the clean face's four highest heavy atoms. The hidden share and the widest opening (a circle's diameter) are of the molecules' van der Waals spheres, seen from straight above. The spacing is the mean distance to the nearest molecule's foot. Charges are Bader's, for each molecule's largest fragment. All but the energies are r²SCAN+rVV10's.", "in_order": [{"molecules": 0, "per_nm2": 0.0, "dipole_e_Å": 0.33, "cell's_moment_muB": 0.1, "work_function_eV": 3.34}, {"molecules": 1, "per_nm2": 0.6, "energy_of_adding_eV": {"r²SCAN+rVV10": -2.03, "rev-vdW-DF2": -1.78, "optB88-vdW": -1.92, "RPBE": -1.01}, "bonds_to_the_face": {"O–Ta": {"for_each_molecule": 1.0, "mean_Å": 1.93}}, "heights_Å": [3.5], "spacing_Å": 12.4, "hidden_share": 0.12, "widest_opening_Å": 12.3, "charge_e": -0.62, "dipole_e_Å": 0.5, "cell's_moment_muB": 0.3, "work_function_eV": 3.17}, {"molecules": 2, "per_nm2": 1.3, "bonds_to_the_face": {"O–Ta": {"for_each_molecule": 1.0, "mean_Å": 1.93}}, "heights_Å": [3.5, 3.6], "spacing_Å": 6.2, "hidden_share": 0.25, "widest_opening_Å": 8.3, "charge_e": -0.62, "dipole_e_Å": 0.57, "cell's_moment_muB": 0.3, "work_function_eV": 3.11}, {"molecules": 4, "per_nm2": 2.6, "bonds_to_the_face": {"O–Ta": {"for_each_molecule": 1.0, "mean_Å": 1.95}}, "heights_Å": [3.4, 3.4, 3.9, 4.1], "spacing_Å": 4.4, "hidden_share": 0.47, "widest_opening_Å": 6.0, "charge_e": -0.62, "dipole_e_Å": 0.59, "cell's_moment_muB": 0.7, "work_function_eV": 3.01}, {"molecules": 5, "per_nm2": 3.2, "bonds_to_the_face": {"O–Ta": {"for_each_molecule": 1.0, "mean_Å": 1.94}}, "heights_Å": [3.4, 3.4, 3.5, 3.8, 4.1], "spacing_Å": 3.9, "hidden_share": 0.59, "widest_opening_Å": 5.8, "charge_e": -0.61, "dipole_e_Å": 0.67, "cell's_moment_muB": 1.1, "work_function_eV": 2.89}, {"molecules": 7, "per_nm2": 4.5, "bonds_to_the_face": {"O–Ta": {"for_each_molecule": 1.0, "mean_Å": 1.94}}, "heights_Å": [3.4, 3.4, 3.4, 3.4, 3.5, 4.1, 4.1], "spacing_Å": 3.4, "hidden_share": 0.81, "widest_opening_Å": 3.4, "charge_e": -0.61, "dipole_e_Å": 0.7, "cell's_moment_muB": 0.5, "work_function_eV": 2.76}, {"molecules": 8, "per_nm2": 5.2, "bonds_to_the_face": {"O–Ta": {"for_each_molecule": 1.0, "mean_Å": 1.94}}, "heights_Å": [3.4, 3.4, 3.4, 3.4, 3.4, 4.0, 4.1, 4.1], "spacing_Å": 3.2, "hidden_share": 0.91, "widest_opening_Å": 1.0, "charge_e": -0.6, "dipole_e_Å": 0.64, "cell's_moment_muB": 0.0, "work_function_eV": 2.78}, {"molecules": 10, "per_nm2": 6.5, "bonds_to_the_face": {"O–Ta": {"for_each_molecule": 1.0, "mean_Å": 1.92}}, "heights_Å": [3.3, 3.4, 4.1, 4.1, 4.2, 4.3, 4.3, 4.6, 4.6, 4.7], "spacing_Å": 3.2, "hidden_share": 0.97, "widest_opening_Å": 0.7, "charge_e": -0.58, "dipole_e_Å": 0.49, "cell's_moment_muB": 1.2, "work_function_eV": 2.97}, {"molecules": 11, "per_nm2": 7.1, "bonds_to_the_face": {"O–Ta": {"for_each_molecule": 1.0, "mean_Å": 1.92}}, "heights_Å": [4.0, 4.1, 4.2, 4.2, 4.2, 4.3, 4.3, 4.4, 4.6, 4.7, 4.8], "spacing_Å": 3.1, "hidden_share": 0.98, "widest_opening_Å": 0.8, "charge_e": -0.57, "dipole_e_Å": 0.42, "cell's_moment_muB": 1.2, "work_function_eV": 3.06}, {"molecules": 12, "per_nm2": 7.8, "is": "the full layer", "bonds_to_the_face": {"O–Ta": {"for_each_molecule": 1.0, "mean_Å": 1.91}}, "heights_Å": [4.1, 4.1, 4.2, 4.2, 4.3, 4.4, 4.4, 4.4, 4.7, 4.7, 4.7, 4.7], "spacing_Å": 3.1, "hidden_share": 1.0, "widest_opening_Å": 0.0, "charge_e": -0.57, "dipole_e_Å": 0.42, "cell's_moment_muB": 0.0, "work_function_eV": 3.05}, {"molecules": 13, "per_nm2": 8.4, "is": "one more than the full layer", "bonds_to_the_face": {"O–Ta": {"for_each_molecule": 1.0, "mean_Å": 1.91}}, "heights_Å": [3.9, 4.0, 4.3, 4.5, 4.5, 4.5, 4.6, 4.6, 4.6, 4.6, 4.7, 4.7, 4.7], "spacing_Å": 3.1, "hidden_share": 1.0, "widest_opening_Å": 0.2, "charge_e": -0.56, "dipole_e_Å": 0.48, "cell's_moment_muB": 0.4, "work_function_eV": 2.94}]}, "full_layer": {"criterion": "By our own criterion the layer is full once further molecules would each gain over 0.9 eV less than the first, on average. That is, roughly and within bounds of our own, how much more weakly a molecule could bind and still be taken up and stay at 200 °C.", "molecules": 12, "per_nm2": 7.8, "count_by_each_method_among_the_listed_coverages": {"r²SCAN+rVV10": 12, "rev-vdW-DF2": 12, "optB88-vdW": 12}}, "values": [{"quantity": "the energy of adding the first molecule", "eV": {"r²SCAN+rVV10": -2.03, "rev-vdW-DF2": -1.78, "optB88-vdW": -1.92, "RPBE": -1.01}, "agreement": "The slab's 3 methods with dispersion agree on the sign, and span 0.25 eV, or 12% of r²SCAN+rVV10's value. RPBE, without dispersion, has the same sign as r²SCAN+rVV10."}, {"quantity": "the mean energy of adding a molecule, up to the full layer", "eV": {"r²SCAN+rVV10": -1.93, "rev-vdW-DF2": -1.72, "optB88-vdW": -1.89, "RPBE": -0.67}, "agreement": "The slab's 3 methods with dispersion agree on the sign, and span 0.21 eV, or 11% of r²SCAN+rVV10's value. RPBE, without dispersion, has the same sign as r²SCAN+rVV10."}], "notes": ["optB88-vdW's values are less sure, since the program warned of the cell with 8 molecules, the cell with 10 molecules, the cell with 11 molecules, the cell with 12 molecules, the cell with 13 molecules and the layer with a hole (density in vacuum).", "In optB88-vdW the atoms' moments differ much from r²SCAN+rVV10's in the clean slab, the cell with 1 molecule, the cell with 2 molecules, the cell with 4 molecules, the cell with 5 molecules, the cell with 7 molecules, the cell with 8 molecules, the cell with 10 molecules, the cell with 11 molecules, the cell with 12 molecules, the cell with 13 molecules and the layer with a hole.", "rev-vdW-DF2's values are less sure, since the program warned of the cell with 7 molecules, the cell with 8 molecules, the cell with 10 molecules, the cell with 11 molecules, the cell with 12 molecules, the cell with 13 molecules and the layer with a hole (density in vacuum).", "In rev-vdW-DF2 the atoms' moments differ much from r²SCAN+rVV10's in the clean slab, the cell with 1 molecule, the cell with 2 molecules, the cell with 4 molecules, the cell with 5 molecules, the cell with 7 molecules, the cell with 8 molecules, the cell with 10 molecules, the cell with 11 molecules, the cell with 12 molecules, the cell with 13 molecules and the layer with a hole.", "RPBE's values are less sure, since the program warned of the cell with 7 molecules, the cell with 8 molecules, the cell with 10 molecules, the cell with 11 molecules, the cell with 12 molecules, the cell with 13 molecules and the layer with a hole (density in vacuum).", "In RPBE the atoms' moments differ much from r²SCAN+rVV10's in the clean slab, the cell with 1 molecule, the cell with 2 molecules, the cell with 4 molecules, the cell with 5 molecules, the cell with 7 molecules, the cell with 8 molecules, the cell with 10 molecules and the cell with 12 molecules."], "structure": {"about": "The full layer as r²SCAN+rVV10 relaxed it, in Å, without the hydrogens on carbon. The vacuum lies along +z.", "cell_in_the_plane": [[12.41, 0.0], [0.0, 12.41]], "molecules": ["C 7.83 10.85 14.74; C 7.08 11.19 13.46; O 7.81 10.84 12.32", "C 7.79 2.28 14.64; C 7.30 2.57 13.23; O 7.76 1.60 12.31", "C 8.01 6.60 14.44; C 7.32 6.52 13.09; O 7.64 7.63 12.31", "C 10.77 8.88 14.57; C 10.34 8.99 13.12; O 10.72 7.88 12.35", "C 11.22 0.66 14.49; C 10.52 0.47 13.16; O 10.86 1.49 12.26", "C 10.96 4.69 14.76; C 10.24 4.24 13.50; O 10.88 4.68 12.34", "C 1.53 6.89 14.66; C 1.02 6.65 13.25; O 1.48 7.63 12.35", "C 1.70 10.91 14.75; C 0.93 10.52 13.51; O 1.57 10.94 12.33", "C 1.83 2.69 14.40; C 1.18 2.76 13.04; O 1.49 1.63 12.27", "C 4.78 4.53 14.74; C 4.07 5.01 13.50; O 4.69 4.55 12.33", "C 4.94 8.63 14.55; C 4.20 8.83 13.24; O 4.59 7.86 12.31", "C 4.58 0.46 14.53; C 4.18 0.35 13.07; O 4.56 1.47 12.31"], "atoms_of_the_face_that_they_are_bonded_to": "Ta 4.71 4.60 10.44; Ta 4.52 7.77 10.40; Ta 4.65 1.56 10.38; Ta 7.63 7.76 10.39; Ta 7.81 10.89 10.42; Ta 7.73 1.56 10.39; Ta 10.91 4.65 10.45; Ta 10.73 7.76 10.42; Ta 10.84 1.55 10.34; Ta 1.41 7.73 10.42; Ta 1.60 10.88 10.45; Ta 1.53 1.53 10.34"}, "notes_on_the_results": {"doubts": ["The program warned of the clean slab (uncompensated moments).", "The program warned of the cell with 4 molecules (changed order).", "The single point of the cell with 5 molecules lies 0.05 eV below its relaxation's last energy, so the two are in unlike electronic states.", "The program warned of the cell with 10 molecules (density in vacuum).", "The program warned of the cell with 11 molecules (density in vacuum).", "The single point of the cell with 12 molecules lies 0.05 eV below its relaxation's last energy, so the two are in unlike electronic states.", "The program warned of the cell with 12 molecules (density in vacuum).", "The program warned of the cell with 13 molecules (density in vacuum)."]}, "run_times": ["search for a layer's packing with the learned potential PET-MAD and D3(BJ), 13 runs (104 to 200 atoms): 335 to 1,197 s each on 32 vCPUs (AMD EPYC).", "r²SCAN+rVV10 relaxation, with the learned potential PET-MAD choosing the steps, 6 runs (96 to 200 atoms): 136 to 6,962 s each on 16 vCPUs (AMD EPYC, Intel Xeon).", "r²SCAN+rVV10 single point, with a search for lower electronic states, 13 runs (96 to 200 atoms): 2,876 to 12,858 s each on 32 vCPUs (AMD EPYC, Intel Xeon).", "anneals by molecular dynamics, and relaxations with a learned potential, and not DFT, 10 runs (104 to 200 atoms): 59 to 166 s each on one shared H100.", "r²SCAN+rVV10 start of a relaxation, with the learned potential PET-MAD choosing the steps, 50 runs (104 to 200 atoms): 643 to 3,576 s each on 16 vCPUs (AMD EPYC, Intel Xeon).", "r²SCAN+rVV10 relaxation of a molecule in the DFT code, with the learned potential PET-MAD choosing the steps, 2 runs (2 to 9 atoms): 11 to 31 s each on 8 vCPUs (AMD EPYC).", "r²SCAN+rVV10 single point of a molecule in the DFT code, with a search for lower electronic states, 2 runs (2 to 9 atoms): 17 to 20 s each on 8 vCPUs (AMD EPYC).", "search for a layer's weakest molecule with the learned potential PET-MAD and D3(BJ) (192 atoms): 142 s on 16 vCPUs (Intel Xeon).", "rev-vdW-DF2 single point, with a search for lower electronic states, 11 runs (96 to 200 atoms): 425 to 1,431 s each on 32 vCPUs (AMD EPYC, Intel Xeon).", "optB88-vdW single point, with a search for lower electronic states, 11 runs (96 to 200 atoms): 374 to 819 s each on 32 vCPUs (AMD EPYC, Intel Xeon).", "RPBE single point, with a search for lower electronic states, 11 runs (96 to 200 atoms): 401 to 2,786 s each on 32 vCPUs (AMD EPYC, Intel Xeon).", "rev-vdW-DF2 single point of a molecule in the DFT code, with a search for lower electronic states, 2 runs (2 to 9 atoms): 14 to 18 s each on 8 vCPUs (AMD EPYC).", "optB88-vdW single point of a molecule in the DFT code, with a search for lower electronic states, 2 runs (2 to 9 atoms): 14 to 16 s each on 8 vCPUs (AMD EPYC).", "RPBE single point of a molecule in the DFT code, with a search for lower electronic states, 2 runs (2 to 9 atoms): 9 to 15 s each on 8 vCPUs (AMD EPYC)."]}